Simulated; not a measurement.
{"formula": "TiV2AuN", "space_group": "P4/mmm", "property": "orbital make-up of the electronic states", "method": {"name": "r²SCAN, with Löwdin's projections of the states", "program": "our DFT code", "known_error": "In our tests on 61 crystals, our DFT code and VASP agreed within 0.05 eV on a centre and 1 point on a share nine times in ten, but another choice of orbitals often changes a share by 10 to 60% of itself, and typically moves a centre by 0.1 eV, or by 0.3 for an early metal's d and 0.7 for a metal's p."}, "notes": ["Our DFT code projects the states on free atoms' orbitals, made orthogonal by Löwdin's method, and our own script averages over energy, so counts and shares are approximate.", "A shell's centre is the mean energy of the middle 80% of its filled states, over all its element's atoms, and its marks are the means around their 10% and 90% points. Its count includes its share of the bonds, so a formally empty shell has one too.", "What a shell has below the lowest energy that is counted, as in the 2s bands of N, O and F, is left out, so its count can be short.", "Energies are from the Fermi level, and states are counted down to −12 eV. A shell may have gaps between its marks, so its centre is a mean and needn't be a level. Weight in a distant band can pull a mark far out, and the centre too.", "Densities of states are of both spins, and are converged to about 5%, except beside narrow peaks and in dips. Those at the Fermi level are averaged over about 0.1 eV, so beside a steep edge they take in its tail.", "The rest of the states lies in shells that aren't named, such as most elements' outer s, or in no orbital, as between the atoms. Most metals' empty p shells aren't projected on, so their neighbours' counts and shares take in part of that weight.", "These states are calculated without spin–orbit coupling, which would split Au 5d.", "The remaining notes are on the crystal's structure and ground state.", "r²SCAN can give a metal moments that are too large, or that the real one lacks, and can choose the wrong order."], "caution": "The crystal's structure or ground state is in some doubt; see the notes after the results.", "structure": {"cell": {"a": 3.996, "c": 4.12}, "sites": [["Ti", "1a", 0, 0, 0], ["V", "2e", 0, 0.5, 0.5], ["Au", "1c", 0.5, 0.5, 0], ["N", "1b", 0, 0, 0.5]], "relaxed_in": "r²SCAN", "starting_structure": "a calculated one from the Alexandria database"}, "values": {"filled_shells": {"Ti 3d": {"electrons_per_atom": 2.8, "centre_eV": -2.47, "lower_mark_eV": -6.2, "upper_mark_eV": -0.5}, "V 3d": {"electrons_per_atom": 3.8, "centre_eV": -2.03, "lower_mark_eV": -5.9, "upper_mark_eV": -0.6}, "Au 5d": {"electrons_per_atom": 9.5, "centre_eV": -5.37, "lower_mark_eV": -6.0, "upper_mark_eV": -4.2}, "N 2p": {"electrons_per_atom": 4.2, "centre_eV": -5.76, "lower_mark_eV": -7.3, "upper_mark_eV": -4.1}}, "states_at_the_fermi_level_per_eV_per_atom": 0.37, "mean_states_per_eV_per_atom_in_ranges_from_the_fermi_level": {"−1.5 to 0 eV": 0.82, "−0.3 to 0 eV": 0.38, "0 to 0.3 eV": 0.41, "0 to 1.5 eV": 0.87}, "shares_at_the_fermi_level_percent": {"V 3d": 57, "Ti 3d": 29, "Au 5d": 5, "N 2p": 2, "the rest": 7}, "states_at_the_fermi_level_per_eV_per_atom_of_its_element": {"Ti 3d": 0.54, "V 3d": 0.52, "Au 5d": 0.094, "N 2p": 0.044}}, "ground_state": {"method": "r²SCAN", "program": "our DFT code", "energy_above_hull_meV_per_atom": 0, "magnetic_order": "antiferromagnetic"}, "notes_on_the_results": {"notes": ["Within 1.5 eV of the Fermi level the density of states, per eV and atom and averaged over about 0.1 eV, is highest (1.50) at the lower end of that range. Within 1.5 eV of the Fermi level it is lowest (0.37) at the Fermi level.", "The remaining notes are on the crystal's structure and ground state.", "In its magnetic order, a distortion strains the crystal by up to 0.8%, which is averaged out in the structure that is given."]}, "run_times": {"this_property": ["Our DFT code, r²SCAN single point with density of states (10 atoms, 378 k-points, 2,304-point k-mesh for the density of states, spin-polarised): 75 s on 16 vCPUs (AMD EPYC)."]}}